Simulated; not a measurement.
{"formula": "CdInPuBr6", "space_group": "P-31c", "property": "effective masses", "method": {"name": "r²SCAN+rVV10 without spin–orbit coupling or phonons, as the bare bands' conductivity masses, averaged over each edge's carriers at 300 K", "program": "The DFT code and BoltzTraP2 26.3.1"}, "notes": ["A carrier's mass is the harmonic mean over directions.", "The distance to the next band is the least at one k-point, among the states within 0.1 eV of the edge.", "The masses are averaged over magnetic domains.", "A density-of-states mass is that of one band with both spins which would hold as many carriers.", "The moments are held in their order, which a real crystal may have lost at 300 K. Another order, even of nearly the same energy, can halve or double a heavy mass.", "Values are capped at 50 mₑ. A heavier mass is only rough, and the interpolation's noise can make it far too light.", "In reality an actinide's 5f bands are much changed by spin–orbit coupling and by correlation, which are left out, so the figures for any edge that is made of them are only a rough guide.", "The remaining notes are on the crystal's structure and ground state.", "A partly filled 5f shell has several states in r²SCAN, and a calculation can end in one that is up to 0.1 eV per atom above the lowest, with another gap and another ranking of the magnetic orders.", "r²SCAN puts the filled 5f levels of plutonium too high and the empty ones too low, so the real gap may be much wider than r²SCAN's, as it was by 1.5 to 2 eV in our tests of three dioxides.", "With spin–orbit coupling a gap in r²SCAN+rVV10 is usually too narrow, so it needn't be nearer the real one than the gap without.", "r²SCAN+rVV10 can choose the wrong magnetic order, or give one to a crystal that really has none."], "caution": "Some of these results are doubtful; see the notes after them.", "structure": {"cell": {"a": 7.287, "c": 13.705}, "sites": [["Cd", "2c", "1/3", "2/3", 0.25], ["In", "2b", 0, 0, 0], ["Pu", "2d", "2/3", "1/3", 0.25], ["Br", "12i", 0.0106, 0.3718, 0.1314]], "relaxed_in": "r²SCAN+rVV10", "starting_structure": "a calculated one from the Alexandria database"}, "values": {"electron_mass_mₑ": "over 50", "electron_masses_by_direction_mₑ": {"in the ab plane": 45, "along c": "over 50"}, "electron_density_of_states_mass_mₑ": 12, "effective_density_of_conduction_states_at_300_K_per_cm3": 1e+21, "conduction_bottom_at": "M", "distance_to_the_next_conduction_band_of_its_spin_eV": 0.0, "distance_to_the_conduction_bottom_of_the_other_spin_eV": 1.35, "hole_mass_mₑ": "over 50", "hole_masses_by_direction_mₑ": {"in the ab plane": "over 50", "along c": "over 50"}, "hole_density_of_states_mass_mₑ": 16, "effective_density_of_valence_states_at_300_K_per_cm3": 1.6e+21, "valence_top_at": "Γ", "distance_to_the_next_valence_band_of_its_spin_eV": 0.0, "distance_to_the_valence_top_of_the_other_spin_eV": 0.28}, "ground_state": {"method": "r²SCAN+rVV10", "program": "dft", "energy_above_hull_meV_per_atom": 51, "magnetic_order": "ferromagnetic", "kind_of_order_is_decided_in_this_method": false}, "notes_on_the_results": {"notes": ["Electrons, whose edge lies at M: 45.4 mₑ in the ab plane and 64 along c, with a harmonic mean of 50. Their density-of-states mass, that of one band with both spins which would hold as many carriers as all their valleys do, is 11.7 mₑ. At the edge's own wavevector, the next band of its spin lies 0.05 eV higher. Among the states within 0.1 eV of the edge, that vertical distance falls to zero. The other spin's edge lies about 1.35 eV higher.", "Holes, whose edge lies at Γ: 400 mₑ in the ab plane and 210 along c, with a harmonic mean of 310. Their density-of-states mass, that of one band with both spins which would hold as many carriers as all their valleys do, is 15.9 mₑ. At the edge's own wavevector, the next band of its spin lies 0.02 eV lower. Among the states within 0.1 eV of the edge, that vertical distance falls to zero. The other spin's edge lies about 0.28 eV lower.", "HSE06 puts the valence top in the other spin, so the holes' masses may differ from these.", "The gap of these bands, 1.06 eV, is well under HSE06's, 2.60, so their edges may be other states than the real ones, or have other shapes.", "The remaining notes are on the crystal's structure and ground state.", "The ground state's moments on plutonium are the spins alone, without the orbital moments that spin–orbit coupling brings. The real moments on plutonium, and their order, may be quite different, or they may vanish.", "The magnetic order is undecided, since the lowest states are too close to rank with confidence. The spins lie 7.3 Å or more apart and hardly couple, so they would be paramagnetic at all but the lowest temperatures.", "A distortion to a lower symmetry strains the crystal by up to 0.4% and shifts atoms by up to 0.03 Å, which is averaged out in the structure that is given."], "on_the_method": {"known_error": "We have no test on magnets or on bands as narrow as its electrons' and holes', whose masses depend strongly on the functional, and whose real carriers often hop as small polarons."}}, "run_times": {"this_property": ["r²SCAN+rVV10 single point with band energies, 4 runs (18 atoms, 60 k-points, spin-polarised): from 3.0 min (bands at 34 k-points) to 8.8 min (bands at 320 k-points) on 16 vCPUs (Intel Xeon), summing to 22 min.", "BoltzTraP2, band interpolation and Boltzmann transport (18 atoms, 12 bands, 145 irreducible k-points): 4 s on 4 vCPUs (AMD EPYC).", "Together these used 6.0 vCPU-hours."]}}